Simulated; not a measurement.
{"formula": "C20H12CuN2O4", "space_group": "C2/c", "property": "electric field gradients and quadrupole couplings", "method": {"name": "r²SCAN+rVV10", "program": "dft", "known_error": "In our tests on 74 crystals, none a known magnet or with a U, 83 quadrupole couplings lay typically 10% from the measured ones, but small ones can be far off, and in four salts with nearly degenerate d orbitals Fe's Mössbauer splittings were mostly 1.6 to 3 times too large."}, "notes": ["The gradients are for atoms at rest. Vzz is the tensor's principal value of largest size. A coupling is the size of eQVzz/h, for the isotope's tabulated quadrupole moment Q (Stone, IAEA, INDC(NDS)-0833, 2021). A site's number counts its element's sites in the structure's order.", "The gradients are those of the magnetic state, whose order, uneven filling of the orbitals or slight distortion can give a site a gradient or an asymmetry that the structure's symmetry forbids. Where it makes a site's atoms differ, the largest is given. An NQR line leaves out the hyperfine field of that order, which would split it.", "Our tests had no ²H, and no ¹⁴N in a molecule. Where water or a CH₃, NH₃ or NH₄ group turns, a measured coupling is an average, and can be far smaller.", "The remaining notes are on the crystal's structure and ground state.", "r²SCAN binds monovalent Cu in oxides too weakly against divalent Cu and the metal, by about 0.1 eV for each Cu atom in our test against measurement. So it makes Cu₂O unstable against CuO and Cu, though the real one is stable.", "Without a U, the gap in r²SCAN+rVV10 of a compound with moments on an open d shell can be several times too narrow.", "r²SCAN+rVV10 can choose the wrong magnetic order, or give one to a crystal that really has none."], "caution": "The crystal's structure or ground state is in some doubt; see the notes after the results.", "structure": {"cell": {"a": 13.092, "b": 11.524, "c": 12.188, "beta": 111.05}, "sites": [["N", "8f", 0.0955, 0.2374, 0.2201], ["H", "8f", 0.0136, 0.3376, 0.6622], ["H", "8f", 0.0208, 0.3564, 0.4651], ["H", "8f", 0.1076, 0.1879, 0.7978], ["H", "8f", 0.157, 0.1935, 0.3954], ["H", "8f", 0.2249, 0.0646, 0.9586], ["H", "8f", 0.206, 0.4442, 0.6253], ["Cu", "4e", 0, 0.3568, 0.25], ["C", "8f", 0.0321, 0.2921, 0.0175], ["C", "8f", 0.0359, 0.2802, 0.907], ["C", "8f", 0.0991, 0.2222, 0.1105], ["C", "8f", 0.1049, 0.1967, 0.8853], ["C", "8f", 0.1621, 0.1775, 0.3098], ["C", "8f", 0.1706, 0.1274, 0.9741], ["C", "8f", 0.1707, 0.1386, 0.0896], ["C", "8f", 0.175, 0.4892, 0.3203], ["C", "8f", 0.2382, 0.0985, 0.2975], ["C", "8f", 0.2423, 0.0766, 0.188], ["O", "8f", 0.0928, 0.4774, 0.2242], ["O", "8f", 0.1881, 0.4336, 0.4114]], "relaxed_in": "r²SCAN+rVV10", "starting_structure": "a measured one from the Crystallography Open Database"}, "values": {"sites": {"N": {"Vzz_1e21_V_per_m2": -5.47, "asymmetry": 0.01, "isotope": "14N", "quadrupole_coupling_size_MHz": 2.7, "highest_NQR_line_MHz": 2.03}, "H1": {"Vzz_1e21_V_per_m2": 2.78, "asymmetry": 0.05, "isotope": "2H", "quadrupole_coupling_size_MHz": 0.192, "highest_NQR_line_MHz": 0.147}, "H2": {"Vzz_1e21_V_per_m2": 2.77, "asymmetry": 0.09, "isotope": "2H", "quadrupole_coupling_size_MHz": 0.192, "highest_NQR_line_MHz": 0.148}, "H3": {"Vzz_1e21_V_per_m2": 2.87, "asymmetry": 0.06, "isotope": "2H", "quadrupole_coupling_size_MHz": 0.198, "highest_NQR_line_MHz": 0.152}, "H4": {"Vzz_1e21_V_per_m2": 2.78, "asymmetry": 0.07, "isotope": "2H", "quadrupole_coupling_size_MHz": 0.192, "highest_NQR_line_MHz": 0.147}, "H5": {"Vzz_1e21_V_per_m2": 2.9, "asymmetry": 0.05, "isotope": "2H", "quadrupole_coupling_size_MHz": 0.201, "highest_NQR_line_MHz": 0.153}, "H6": {"Vzz_1e21_V_per_m2": 2.84, "asymmetry": 0.02, "isotope": "2H", "quadrupole_coupling_size_MHz": 0.197, "highest_NQR_line_MHz": 0.149}, "Cu": {"Vzz_1e21_V_per_m2": -4.36, "asymmetry": 0.01, "Vzz_axis": "at 87° to its shortest bond (to O)", "isotope": "63Cu", "quadrupole_coupling_size_MHz": 23.2, "highest_NQR_line_MHz": 11.6}, "C1": {"Vzz_1e21_V_per_m2": 2.73, "asymmetry": 0.39}, "C2": {"Vzz_1e21_V_per_m2": 3.49, "asymmetry": 0.09}, "C3": {"Vzz_1e21_V_per_m2": -2.55, "asymmetry": 0.71}, "C4": {"Vzz_1e21_V_per_m2": 3.11, "asymmetry": 0.19}, "C5": {"Vzz_1e21_V_per_m2": 3.26, "asymmetry": 0.73}, "C6": {"Vzz_1e21_V_per_m2": 3.22, "asymmetry": 0.35}, "C7": {"Vzz_1e21_V_per_m2": 2.63, "asymmetry": 0.27}, "C8": {"Vzz_1e21_V_per_m2": 3.3, "asymmetry": 0.32}, "C9": {"Vzz_1e21_V_per_m2": 3.16, "asymmetry": 0.16}, "C10": {"Vzz_1e21_V_per_m2": 3.41, "asymmetry": 0.32}, "O1": {"Vzz_1e21_V_per_m2": 9.67, "asymmetry": 0.63, "isotope": "17O", "quadrupole_coupling_size_MHz": 5.99, "highest_NQR_line_MHz": 1.68}, "O2": {"Vzz_1e21_V_per_m2": -13.9, "asymmetry": 0.28, "isotope": "17O", "quadrupole_coupling_size_MHz": 8.58, "highest_NQR_line_MHz": 2.54}}}, "ground_state": {"method": "r²SCAN+rVV10", "program": "dft", "energy_above_hull_meV_per_atom": 228, "magnetic_order": "ferromagnetic", "kind_of_order_is_decided_in_this_method": false}, "notes_on_the_results": {"notes": ["By Löwdin's projections, Cu's d orbitals hold 9.33 electrons, and dxy + dx²−y² − (dxz + dyz)/2 − dz² is −0.56, with z along the axis of Vzz. These counts move charge from anions to cations, so they compare only between sites with like neighbours, and to about 0.03 electron. A positive imbalance makes Vzz more positive, but uneven p orbitals, which aren't counted, often outweigh it.", "The remaining notes are on the crystal's structure and ground state.", "The crystal's relaxation moved far from the starting structure.", "Its cell's c ends 8% shorter than in the measured structure from which it began. The calculation leaves out thermal and zero-point expansion.", "The magnetic order is undecided, since the lowest states are too close to rank with confidence."]}, "run_times": {"this_property": ["r²SCAN+rVV10 single point with electric field gradients (78 atoms, 48 k-points, spin-polarised): 82 s on 16 vCPUs (AMD EPYC).", "r²SCAN+rVV10 single point (78 atoms, 48 k-points, spin-polarised): 1.9 min on 16 vCPUs (AMD EPYC).", "Together these used 51 vCPU-minutes."]}}